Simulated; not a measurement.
{"formula": "CsTl2CeBr6", "space_group": "P2_1/c", "property": "electric field gradients and quadrupole couplings", "method": {"name": "r²SCAN+U (U = 1 eV on Ce)", "program": "dft", "known_error": "In our tests on 74 crystals, none a known magnet or with a U, 83 quadrupole couplings lay typically 10% from the measured ones, but small ones can be far off, and in four salts with nearly degenerate d orbitals Fe's Mössbauer splittings were mostly 1.6 to 3 times too large."}, "notes": ["The gradients are for atoms at rest. Vzz is the tensor's principal value of largest size. A coupling is the size of eQVzz/h, for the isotope's tabulated quadrupole moment Q (Stone, IAEA, INDC(NDS)-0833, 2021). A site's number counts its element's sites in the structure's order.", "Spin–orbit coupling is left out, which can move the gradients at and beside Tl and Ce. In our tests it moved some heavy elements' by next to nothing, and Bi's in Bi₂Se₃ by over half.", "We haven't compared a gradient at Tl with measurement, so the known error doesn't cover it.", "The gradients are those of the magnetic state, whose order, uneven filling of the orbitals or slight distortion can give a site a gradient or an asymmetry that the structure's symmetry forbids. Where it makes a site's atoms differ, the largest is given. An NQR line leaves out the hyperfine field of that order, which would split it.", "The remaining notes are on the crystal's structure and ground state.", "In our tests on UO₂, CeO₂ and CeF₃, the gap in r²SCAN+U was about 1 to 3 eV too narrow (against the measured gaps in Chen and Kaltsoyannis, J. Phys. Chem. C 126, 11426, 2022; Lukens et al., Chemical Science, 2023; and Itoh et al., Journal of Luminescence, 2009).", "r²SCAN+U can choose the wrong magnetic order, or give one to a crystal that really has none."], "caution": "Some of these results are doubtful; see the notes after them.", "values": {"sites": {"Cs": {"Vzz_1e21_V_per_m2": -6.23, "asymmetry": 0.42, "isotope": "133Cs", "quadrupole_coupling_size_MHz": 0.517, "highest_NQR_line_MHz": 0.109}, "Tl": {"Vzz_1e21_V_per_m2": 3.64, "asymmetry": 0.25}, "Ce": {"Vzz_1e21_V_per_m2": null}, "Br1": {"Vzz_1e21_V_per_m2": -2.9, "asymmetry": 0.7, "Vzz_axis": "at 77° to its shortest bond (to Ce)", "isotope": "79Br", "quadrupole_coupling_size_MHz": 21.7, "highest_NQR_line_MHz": 11.7}, "Br2": {"Vzz_1e21_V_per_m2": 6.37, "asymmetry": 1.0, "isotope": "79Br", "quadrupole_coupling_size_MHz": 47.6, "highest_NQR_line_MHz": 27.4}, "Br3": {"Vzz_1e21_V_per_m2": -6.28, "asymmetry": 0.28, "Vzz_axis": "at 89° to its shortest bond (to Ce)", "isotope": "79Br", "quadrupole_coupling_size_MHz": 46.9, "highest_NQR_line_MHz": 23.8}}}, "structure": {"cell": {"a": 7.855, "b": 9.174, "c": 13.372, "beta": 121.41}, "sites": [["Cs", "2a", 0, 0, 0], ["Tl", "4e", 0.1999, 0.062, 0.7225], ["Ce", "2d", 0.5, 0, 0.5], ["Br", "4e", 0.1501, 0.1533, 0.4681], ["Br", "4e", 0.2347, 0.7497, 0.8837], ["Br", "4e", 0.4335, 0.1103, 0.2771]], "relaxed_in": "r²SCAN+U (U = 1 eV on Ce)", "starting_structure": "a calculated one from the Alexandria database"}, "ground_state": {"method": "r²SCAN+U", "program": "dft", "energy_above_hull_meV_per_atom": 31, "magnetic_order": "ferromagnetic", "kind_of_order_is_decided_in_this_method": false}, "notes_on_the_results": {"notes": ["In 10²¹ V/m², Vzz comes out as −2.37 (asymmetry 0.69) at Ce. That isn't given as a value, since the f shell may be partly filled, and this calculation can't be relied on for which of its orbitals are filled.", "By Löwdin's projections, Br1's p orbital along the axis of Vzz holds 1.82 electrons, and the two across it 1.78 each on average; Br2's p orbital along the axis of Vzz holds 1.76 electrons, and the two across it 1.84 each on average; Br3's p orbital along the axis of Vzz holds 1.86 electrons, and the two across it 1.77 each on average. These counts move charge from anions to cations, so they compare only between sites with like neighbours, and to about 0.03 electron. In our tests an imbalance of under 0.2 electron followed the gradient poorly.", "Where the asymmetry is near 1, Vzz's sign and axis say little.", "The remaining notes are on the crystal's structure and ground state.", "The magnetic order is undecided, since the lowest states are too close to rank with confidence. The spins lie 7.9 Å or more apart and hardly couple, so they would be paramagnetic at all but the lowest temperatures.", "The electrons with a U may settle in several states, and this is the lowest that a search found in this cell."]}, "run_times": {"this_property": ["r²SCAN+U single point with electric field gradients (20 atoms, 54 k-points, spin-polarised): 1.8 min on 16 vCPUs (Intel Xeon).", "r²SCAN+U single point (20 atoms, 54 k-points, spin-polarised): 45 s on 16 vCPUs (AMD EPYC).", "Together these used 41 vCPU-minutes."]}}